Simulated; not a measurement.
{"material": "amorphous Ge₁₀Te₈₃S₇", "nominal_atomic_percent": {"Ge": 10.0, "S": 7.0, "Te": 83.0}, "how_its_cells_were_made": "A learned potential (a NEP) cooled 6 melts of about 100 atoms (starting temperature 1200 K) at 0.7 K/ps, under 0.3 GPa, and another, PET-MAD, annealed them. VASP, in r²SCAN+rVV10 without spin, then relaxed each glass's atoms and volume at 0 K. The melts were cooled under a load, which was chosen to bring six trial glasses near their measured densities. So fast a quench leaves more disorder than a real glass has, and the composition may really crystallise or unmix.", "cell": "Number 6 of 6. One cell's values scatter about the glass's.", "atoms_in_the_cell": {"Ge": 10, "S": 7, "Te": 83}, "structure": {"method": "A learned potential's quench, last relaxed in r²SCAN+rVV10 by our DFT code.", "cubic_cell_side_angstrom": 15.232, "positions_angstrom": {"Ge": [[11.76, 2.9, 9.49], [9.8, 10.86, 5.11], [8.55, 1.78, 9.41], [14.0, 4.77, 11.19], [9.61, 8.14, 2.51], [5.62, 13.48, 11.9], [10.26, 8.07, 14.83], [2.59, 13.69, 10.31], [13.06, 12.0, 5.94], [8.37, 0.99, 13.19]], "S": [[10.66, 0.97, 9.42], [8.3, 7.84, 0.68], [11.54, 8.48, 1.42], [12.35, 3.3, 11.6], [8.66, 9.98, 3.36], [4.01, 15.01, 11.51], [11.9, 11.11, 4.23]], "Te": [[6.14, 0.97, 14.57], [6.05, 12.75, 4.8], [13.35, 6.59, 9.43], [15.04, 9.12, 14.78], [8.2, 3.43, 7.41], [12.34, 4.06, 1.64], [8.46, 0.84, 3.8], [6.66, 10.85, 14.91], [11.54, 12.41, 9.36], [13.63, 11.51, 14.76], [11.99, 14.21, 6.78], [10.45, 12.51, 1.19], [11.38, 7.48, 5.59], [8.38, 3.13, 11.64], [8.99, 7.28, 10.14], [8.87, 11.54, 9.05], [1.7, 2.06, 13.31], [0.51, 14.29, 14.0], [1.86, 11.87, 12.12], [14.96, 2.96, 4.39], [8.24, 13.93, 11.91], [5.13, 3.96, 11.81], [2.99, 6.81, 0.44], [10.52, 4.87, 8.29], [14.69, 5.76, 13.47], [0.18, 6.51, 2.51], [5.47, 14.65, 2.82], [1.96, 15.12, 6.77], [7.44, 3.18, 2.59], [10.66, 1.13, 14.5], [1.43, 9.04, 7.89], [8.72, 13.3, 5.54], [14.01, 2.4, 8.11], [10.67, 2.05, 5.07], [14.05, 0.29, 0.71], [4.66, 12.56, 14.17], [6.7, 7.14, 5.3], [5.81, 5.77, 8.89], [3.46, 7.9, 12.17], [1.76, 6.38, 8.48], [4.82, 9.8, 2.78], [3.91, 12.84, 8.25], [1.14, 0.82, 2.26], [3.77, 1.37, 3.87], [4.02, 6.05, 6.8], [5.43, 3.81, 4.32], [14.0, 14.61, 11.9], [0.48, 14.73, 9.17], [14.5, 12.22, 2.27], [9.82, 5.96, 3.91], [7.02, 15.01, 8.88], [9.93, 4.24, 0.27], [0.37, 9.02, 3.67], [0.76, 3.42, 10.14], [5.91, 1.24, 6.8], [10.73, 5.92, 13.44], [2.47, 9.74, 0.86], [1.87, 12.59, 1.52], [5.11, 8.23, 9.97], [3.39, 9.69, 5.27], [0.24, 12.33, 5.17], [5.01, 6.98, 2.92], [14.16, 3.27, 14.94], [14.73, 8.68, 11.99], [5.51, 11.51, 10.16], [5.28, 7.41, 14.19], [1.74, 4.86, 4.1], [11.59, 8.17, 11.09], [5.82, 3.71, 14.47], [3.0, 2.13, 0.57], [7.73, 9.02, 11.99], [5.89, 9.58, 6.52], [11.48, 13.72, 14.06], [14.48, 11.58, 11.33], [3.45, 2.05, 7.79], [10.07, 10.08, 13.16], [12.95, 10.4, 7.99], [7.88, 13.18, 0.8], [2.46, 4.67, 12.48], [14.54, 8.29, 6.14], [9.43, 9.38, 7.36], [13.27, 4.31, 6.21], [12.64, 0.32, 4.27]]}}, "density": {"method": "The volume that VASP's r²SCAN+rVV10 gave after the learned potential's quench.", "known_error": "It was about 4% under the measured density in 32 chalcogenide glasses and films.", "g_per_cm3": 5.42}, "thermal_conductivity": {"method": "Calculated by the harmonic theory of Allen and Feldman, in r²SCAN+rVV10 without spin, by our plane-wave PAW DFT code. That relaxed the cell's atoms again at its volume, to 0.003 eV/Å, and found its force constants by perturbation theory, at 300 eV and Γ. They were interpolated to 4×4×4 wavevectors. The long-ranged forces of the Born charges are left out in this cell, where the filled and empty levels at that k-point, which may be a defect's, lie within 0.5 eV, and the levels there are smeared by 0.05 eV. A mode's diffusivity sums its couplings to the others by the heat flux, and we gave that sum's delta function a Gaussian's standard deviation of 0.27 meV, which is four spacings of the lower half of the modes. The modes have Bose–Einstein statistics, and the structure is frozen at every temperature. Anharmonicity, the long free paths of sound waves, any electrons' heat and a film's interfaces are left out.", "known_error": "It usually reads low, and it failed its check on changes. For about 35 chalcogenide glasses and films at room temperature, it gave a median of about 0.75 of the measured value, and 0.6 to 1.15 for eight in ten. Most bulk selenides read about 0.7, as did Ge₂Sb₂Te₅, the best-measured film, while one laboratory's films and two Te-rich glasses mostly read high. It followed the changes among bulk Ge–Ga–Se glasses, but among like tellurides it did worse than assuming none. Other temperatures are unchecked, and many such glasses soften or crystallise below 600 K.", "at_300_k_w_per_m_k": 0.125, "along_x_y_and_z_at_300_k_w_per_m_k": [0.136, 0.124, 0.116], "by_temperature_w_per_m_k": {"100 K": 0.119, "150 K": 0.123, "200 K": 0.124, "250 K": 0.125, "300 K": 0.125, "400 K": 0.126, "500 K": 0.126, "600 K": 0.126}, "notes_on_the_results": {"cautions": ["It had an imaginary mode of 8.8 cm⁻¹ at Γ, and was pushed along that and relaxed again."]}}, "run_times": ["r²SCAN+rVV10 relaxation, perturbation theory and Allen–Feldman sums in our DFT code (100 atoms): 6,152 s on 16 vCPUs (AMD EPYC)."]}